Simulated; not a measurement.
{"formula": "BaLaCuTe3", "space_group": "Pnma", "property": "electric field gradients and quadrupole couplings", "method": {"name": "r²SCAN+rVV10", "program": "dft", "known_error": "In our tests on 74 crystals, 83 quadrupole couplings of various elements lay typically 10% from the measured ones, and within 25% four times in five, though small ones can be far off."}, "notes": ["The gradients are for atoms at rest. Vzz is the tensor's principal value of largest size. A coupling is the size of eQVzz/h, for the isotope's tabulated quadrupole moment Q (Stone, IAEA, INDC(NDS)-0833, 2021). A site's number counts its element's sites in the structure's order.", "Spin–orbit coupling is left out, which can move the gradients at and beside Te. In our tests it moved some heavy elements' by next to nothing, and Bi's in Bi₂Se₃ by over half.", "The remaining notes are on the crystal's structure and ground state.", "r²SCAN+rVV10 puts Cu's and Ag's filled d levels too high, so such a compound's gap is typically 0.6 to 1.1 eV too narrow, and can close.", "With spin–orbit coupling a gap in r²SCAN+rVV10 is usually too narrow, so it needn't be nearer the real one than the gap without."], "caution": "Some of these results are doubtful; see the notes after them.", "values": {"sites": {"Ba": {"Vzz_1e21_V_per_m2": -2.74, "asymmetry": 0.45, "isotope": "137Ba", "quadrupole_coupling_size_MHz": 15.6, "highest_NQR_line_MHz": 8.08}, "La": {"Vzz_1e21_V_per_m2": 1.4, "asymmetry": 0.63, "isotope": "139La", "quadrupole_coupling_size_MHz": 6.96, "highest_NQR_line_MHz": 1.43}, "Cu": {"Vzz_1e21_V_per_m2": -0.96, "asymmetry": 0.04, "Vzz_axis": "at 21° to its shortest bond (to Te)", "isotope": "63Cu", "quadrupole_coupling_size_MHz": 5.13, "highest_NQR_line_MHz": 2.56}, "Te1": {"Vzz_1e21_V_per_m2": 16.1, "asymmetry": 0.15}, "Te2": {"Vzz_1e21_V_per_m2": -14.8, "asymmetry": 0.98}, "Te3": {"Vzz_1e21_V_per_m2": 13.5, "asymmetry": 0.1}}}, "structure": {"cell": {"a": 11.927, "b": 4.52, "c": 14.762}, "sites": [["Ba", "4c", 0.2247, 0.25, 0.0031], ["La", "4c", 0.4854, 0.25, 0.7601], ["Cu", "4c", 0.2602, 0.25, 0.2835], ["Te", "4c", 0.0912, 0.25, 0.3987], ["Te", "4c", 0.2402, 0.25, 0.6806], ["Te", "4c", 0.4447, 0.25, 0.3844]], "relaxed_in": "r²SCAN+rVV10", "starting_structure": "a measured one from the Crystallography Open Database"}, "ground_state": {"method": "r²SCAN+rVV10", "program": "dft", "energy_above_hull_meV_per_atom": 0, "magnetic_order": "none"}, "notes_on_the_results": {"notes": ["Among the atoms of Cu, Vzz lies along 2 different directions.", "By Löwdin's projections, Cu's d orbitals hold 9.83 electrons, and dxy + dx²−y² − (dxz + dyz)/2 − dz² is +0.01, with z along the axis of Vzz. These counts move charge from anions to cations, so they compare only between sites with like neighbours, and to about 0.03 electron. A positive imbalance makes Vzz more positive, but uneven p orbitals, which aren't counted, often outweigh it.", "Where the asymmetry is near 1, Vzz's sign and axis say little.", "The remaining notes are on the crystal's structure and ground state.", "The ground state's band edges weren't searched for again with spin–orbit coupling, so its gap with that may be too wide."]}, "run_times": {"this_property": ["r²SCAN+rVV10 single point with electric field gradients (24 atoms, 60 k-points): 28 s on 16 vCPUs (AMD EPYC).", "r²SCAN+rVV10 single point (24 atoms, 60 k-points): 39 s on 16 vCPUs (AMD EPYC).", "Together these used 18 vCPU-minutes."]}}